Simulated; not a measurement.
{"formula": "RbNa2ScCl6", "space_group": "C2", "property": "effective masses", "method": {"name": "r²SCAN+rVV10 without spin–orbit coupling or phonons, as the bare bands' conductivity masses, averaged over each edge's carriers at 300 K", "program": "The DFT code and BoltzTraP2 26.3.1"}, "notes": ["A carrier's mass is the harmonic mean over directions.", "The distance to the next band is the least at one k-point, among the states within 0.1 eV of the edge.", "Values are capped at 50 mₑ. A heavier mass is only rough, and the interpolation's noise can make it far too light.", "Coordinates of k are in the reciprocal axes of the conventional cell.", "The remaining notes are on the crystal's structure and ground state.", "The gap of a halide in r²SCAN+rVV10 is typically 25 to 35% too narrow, by our tests."], "caution": "Some of these results are doubtful; see the notes after them.", "structure": {"cell": {"a": 6.759, "b": 11.642, "c": 8.008, "beta": 107.47}, "sites": [["Rb", "2a", 0, 0, 0], ["Na", "2b", 0, 0.1544, 0.5], ["Na", "2b", 0, 0.4858, 0.5], ["Sc", "2b", 0, 0.8192, 0.5], ["Cl", "4c", 0.2185, 0.9712, 0.6883], ["Cl", "4c", 0.2194, 0.6673, 0.6881], ["Cl", "4c", 0.2349, 0.8197, 0.311]], "relaxed_in": "r²SCAN+rVV10", "starting_structure": "a calculated one, made by putting other elements into a structure from the Materials Project or the Crystallography Open Database and relaxing it with the learned potential PET-OMat"}, "values": {"electron_mass_mₑ": 12, "electron_masses_by_direction_mₑ": {"along b": 8.8, "at 3° from a": 9.1, "at 3° from the normal to the ab plane": 48}, "electron_density_of_states_mass_mₑ": 15, "effective_density_of_conduction_states_at_300_K_per_cm3": 1.4e+21, "conduction_bottom_at": "zone-boundary point k = (0, 1, 0)", "distance_to_the_next_conduction_band_eV": 0.0, "hole_mass_mₑ": 8.5, "hole_masses_by_direction_mₑ": {"along b": 4.1, "at 3° from a": 11, "at 3° from the normal to the ab plane": "over 50"}, "hole_density_of_states_mass_mₑ": 14, "effective_density_of_valence_states_at_300_K_per_cm3": 1.3e+21, "valence_top_at": "zone-boundary point k = (0, 1, 0)", "distance_to_the_next_valence_band_eV": 0.0}, "ground_state": {"method": "r²SCAN+rVV10", "program": "dft", "energy_above_hull_meV_per_atom": 27, "magnetic_order": "none"}, "notes_on_the_results": {"notes": ["Holes, whose edge lies at the zone-boundary point k = (0, 1, 0): 4.09 mₑ along b, 10.6 at 3° from a and 77 at 3° from the normal to the ab plane, with a harmonic mean of 8.53. Their density-of-states mass, with all bands and valleys, is 14.2 mₑ. At the edge's own wavevector, the next band lies 0.13 eV lower. Among the states within 0.1 eV of the edge, that vertical distance falls to zero."], "on_the_method": {"known_error": "We have no test on bands as narrow as its electrons' and holes', whose masses depend strongly on the functional, and whose real carriers often hop as small polarons."}}, "run_times": {"this_property": ["r²SCAN+rVV10 single point with band energies, 5 runs (10 atoms, 32 k-points): from 7 s (bands at 55 k-points) to 27 s (bands at 286 k-points) on 16 vCPUs, summing to 71 s.", "r²SCAN+rVV10 single point with band energies (10 atoms, 32 k-points, bands at 1 k-point): 15 s on 4 vCPUs (Intel Xeon).", "BoltzTraP2, band interpolation and Boltzmann transport (10 atoms, 10 bands, 412 irreducible k-points): 9 s on 4 vCPUs (AMD EPYC).", "Together these used 21 vCPU-minutes."]}}